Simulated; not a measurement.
{"material": "amorphous SiO₂/largely crystalline HfO₂ with an oxide layer of 50% Mg and 50% Sc, at 10.9×10¹⁴ cations/cm²", "family": "thinner and thicker dipole layers between amorphous silica and largely crystalline hafnia", "design": {"dopant": "Sc", "codopant": "Mg", "share": 50, "cations": 12}, "added_cations_1e14_per_cm2": {"Mg": 5.44, "Sc": 5.44}, "method": "Learned potentials made this structure. NEP89 quenched the two films, and PET-MAD relaxed them, and then, with every mass set to 25 u, melted the middle of the stack at 5000 K, held it at 3200 K for 4.5 ps, cooled it to 1400 K in 9 ps and then to 100 K, and relaxed it. r²SCAN at 500 eV (PAW, Γ point, dipole correction) then relaxed it for up to 12 steps, towards 0.12 eV/Å. Atoms tagged 0 stayed where the potentials put them, and those tagged 2 moved as one body. The undoped stacks' and crystalline oxides' values were calculated beforehand in the DFT code, with the same PAW files. A threshold shift is the vacuum step of a blank, which is the same stack with a layer of HfO₂, less this stack's. The blank's layer has as many cations as this one. What HSE06 adds to the blank is taken from a blank with eight. No cell was tested for whether bonds still join the silica to the hafnia.", "check_against_measurements": "At this dose the method failed its check. With La, Al and Y, mean shifts from the blank were 0.37 V off, where predicting no shift gives 0.29, though the three came out in the measured order. From the stack with no layer, which wasn't the check's zero, they were 0.20 V off. The measured values were interpolated or scaled from other doses, and the other elements and quantities are unchecked at this one. Measured with Mg alone, in other stacks: −0.2 V (Ritzenthaler et al., ICICDT 2015) and −0.5 V (Sato et al., VLSI Symposium 2008), both at unknown doses. Measured with Sc alone, in other stacks: −0.05 V for a whole film of its oxide, with fixed charge taken out (Adachi et al., ECS Transactions 11(4), 157, 2007).", "limits": "There is no silicon channel, gate metal or fixed charge, and the layer was put at the interface by hand. The potentials have no explicit long-range electrostatics. PET-MAD's energies favour large dipoles more than r²SCAN's do, so it probably exaggerates differences between layers. The slab's free faces can set its gap. The melt's height is fixed by an assumed volume for each oxide, which the added thickness mostly repeats.", "note": "This is one small glass. Its step scatters from glass to glass by 0.6 to 1.2 V, depending on the layer, so only the mean of many is a prediction. A state's shares are as the DFT code divides it among the atoms, and another division would give other shares.", "zero_of_the_shifts": "The blank only adds HfO₂ to HfO₂, which should shift nothing, yet its vacuum step lies 0.41 ± 0.05 V from that of the stack with no layer, for an unknown cause. So the zero of these shifts is unsure by about that much, and those from the blank were mostly more negative than the measured ones.", "threshold_shift_of_all_cells_V": {"mean": -0.558, "standard_error": 0.078, "cells": 127, "mean_from_the_stack_with_no_layer": -0.146}, "r2SCAN": {"vacuum_step_hafnia_less_silica_eV": 0.142, "slab_gap_eV": 3.97, "highest_filled_state_shares": {"Si": 0.0, "O": 0.95, "Hf": 0.05, "Mg": 0.0, "Sc": 0.0}, "lowest_empty_state_shares": {"Si": 0.0, "O": 0.42, "Hf": 0.49, "Mg": 0.0, "Sc": 0.08}, "threshold_shift_V": -0.882, "largest_force_left_eV_per_angstrom": 0.22, "dopants": {"Mg": {"effective_coordination_number": 4.62, "oxygen_bond_angstrom": 2.056, "share_of_its_oxygens_on_Si": 0.68, "share_of_its_oxygens_on_Hf": 0.36}, "Sc": {"effective_coordination_number": 4.76, "oxygen_bond_angstrom": 2.078, "share_of_its_oxygens_on_Si": 0.58, "share_of_its_oxygens_on_Hf": 0.38}}, "Si_O_Si_bridges": 37, "oxygens_on_one_Si": 23, "O_O_bonds": 0}, "structure_from_the_learned_potentials": {"cell_angstrom": [10.5, 10.5, 30.0], "elements": "Si O O Si Si Si Si O O Si Si O Si O O O O O O Si O O Si O O O O Si O Si O Si O O O O O O Si O O O Si O Si O Si Si O Si O Si Si O O Si O O O O O O O Si O Si O O O O O O O O O O Hf O O O O O O Hf Hf O Hf Hf Hf Hf O Hf O O Hf Hf Hf O O O O O O Hf Hf O O O O O O O Hf O O Hf O O O O O Hf O Hf O O O O O O O Hf O Hf O Hf Hf O O O Hf O Hf Hf Mg Mg O O Mg Sc Sc O O O O O Sc O O Sc Sc O O O Mg Mg Sc O O O Mg", "tags": "111001111100101010001101100110101000101010111000011100101001101101110101111211211211111112111211211121221121112122111221211122121221121121112211111111111111111111111111111", "positions_angstrom": [[0.686, 1.204, 16.802], [4.178, 7.333, 10.717], [1.366, 3.048, 12.424], [3.596, 3.694, 6.548], [5.059, 10.08, 8.368], [8.314, 2.997, 14.534], [3.932, 5.872, 14.14], [9.55, 0.242, 12.09], [0.99, 4.463, 14.407], [9.904, 8.703, 14.837], [6.963, 6.134, 8.135], [6.933, 4.547, 8.426], [0.241, 10.104, 11.192], [4.485, 0.013, 5.157], [4.42, 4.719, 10.557], [4.47, 0.942, 7.672], [1.625, 0.516, 11.619], [0.477, 1.61, 7.815], [4.698, 9.013, 7.22], [1.615, 8.083, 7.007], [3.205, 5.801, 12.682], [10.238, 5.88, 9.265], [4.222, 6.594, 6.501], [0.138, 4.985, 11.518], [8.176, 3.545, 10.574], [10.227, 4.294, 7.157], [6.672, 10.283, 8.534], [4.592, 8.82, 11.145], [1.316, 1.611, 15.413], [5.058, 1.201, 6.154], [9.345, 3.116, 13.177], [3.952, 9.093, 5.756], [10.245, 0.059, 9.69], [4.401, 7.62, 5.22], [2.312, 8.982, 5.798], [0.42, 6.954, 6.934], [3.416, 1.643, 13.09], [8.428, 6.353, 7.433], [4.304, 3.363, 9.659], [5.656, 6.439, 7.243], [0.619, 8.585, 11.521], [4.059, 3.789, 8.095], [2.418, 1.967, 11.807], [3.233, 2.4, 10.465], [7.214, 3.27, 9.347], [4.502, 2.638, 5.704], [7.608, 0.792, 7.635], [0.862, 3.185, 7.632], [8.03, 2.126, 8.507], [7.257, 7.512, 10.879], [9.002, 8.337, 13.553], [0.864, 5.008, 10.036], [9.959, 5.845, 7.673], [2.048, 3.235, 6.532], [8.592, 8.4, 10.861], [10.395, 0.1, 8.069], [6.768, 7.037, 9.436], [1.39, 3.783, 9.059], [3.802, 5.15, 5.899], [4.42, 9.769, 9.828], [8.952, 9.511, 15.872], [8.996, 0.065, 7.206], [6.925, 3.876, 14.321], [3.514, 5.938, 11.093], [0.916, 9.347, 7.808], [0.096, 4.273, 13.041], [5.75, 2.652, 9.731], [6.199, 8.647, 11.462], [6.688, 1.162, 6.319], [2.139, 5.925, 10.278], [2.917, 7.122, 7.416], [7.62, 6.367, 11.934], [3.99, 7.448, 21.329], [4.045, 3.761, 17.521], [4.826, 1.132, 18.423], [7.07, 0.157, 24.843], [6.77, 7.162, 17.0], [3.453, 9.68, 15.231], [9.0, 5.933, 23.202], [6.762, 2.141, 20.133], [3.033, 9.834, 18.029], [10.264, 3.893, 22.461], [3.891, 4.38, 14.816], [9.332, 9.814, 18.073], [10.102, 5.404, 15.756], [1.428, 4.813, 16.993], [3.078, 8.205, 19.399], [0.607, 3.919, 18.646], [0.458, 2.244, 21.454], [5.598, 5.733, 23.712], [8.659, 7.918, 18.004], [5.904, 2.274, 22.005], [7.046, 6.075, 18.912], [3.91, 9.325, 23.67], [6.121, 9.965, 19.978], [0.183, 5.842, 21.95], [7.936, 7.511, 22.496], [1.868, 3.411, 20.16], [4.044, 10.099, 20.626], [5.339, 8.406, 18.943], [6.982, 4.735, 24.686], [0.858, 9.384, 14.445], [0.702, 7.434, 22.966], [5.83, 9.776, 23.652], [5.534, 6.619, 20.242], [6.838, 8.326, 20.902], [7.744, 2.6, 22.753], [6.545, 5.981, 21.931], [7.484, 0.108, 18.471], [3.839, 6.333, 18.959], [2.322, 2.396, 22.587], [2.165, 7.406, 17.642], [3.074, 0.468, 22.415], [6.396, 7.804, 23.822], [9.577, 5.591, 13.63], [9.0, 6.398, 19.174], [4.159, 2.182, 20.679], [6.715, 0.189, 22.035], [4.956, 4.02, 22.689], [9.378, 7.315, 20.996], [3.844, 6.465, 24.214], [3.241, 3.982, 21.586], [0.195, 5.436, 19.943], [1.95, 8.69, 16.164], [8.879, 9.191, 23.114], [10.223, 0.725, 22.558], [6.776, 3.208, 17.644], [9.235, 2.32, 24.792], [9.782, 9.932, 19.939], [2.171, 5.559, 22.18], [4.79, 1.211, 23.239], [2.95, 0.988, 19.248], [9.796, 2.712, 19.755], [8.512, 0.849, 23.673], [6.314, 9.939, 13.851], [0.09, 9.21, 21.69], [8.636, 3.976, 23.887], [9.616, 1.37, 17.321], [1.441, 8.227, 20.414], [4.872, 4.584, 20.277], [2.794, 7.592, 22.97], [1.789, 9.523, 22.718], [5.267, 3.103, 18.981], [3.327, 5.692, 17.125], [2.334, 3.005, 14.478], [7.4, 5.839, 13.826], [5.386, 6.6, 13.914], [0.719, 10.056, 17.108], [2.401, 10.242, 13.479], [4.971, 8.595, 14.352], [9.722, 7.165, 12.028], [1.546, 1.95, 18.009], [3.146, 6.881, 15.216], [9.187, 3.608, 15.705], [7.812, 1.487, 14.573], [5.979, 8.899, 16.226], [5.544, 3.588, 15.976], [1.658, 0.683, 20.742], [9.521, 5.046, 17.79], [5.734, 1.332, 13.543], [8.602, 1.961, 11.634], [8.013, 6.359, 15.72], [5.257, 1.623, 15.538], [5.339, 5.866, 16.618], [7.283, 10.367, 15.521], [7.796, 9.749, 12.394], [8.167, 2.138, 18.629], [6.916, 1.16, 11.962], [0.136, 7.464, 15.71], [3.908, 9.248, 12.541], [4.564, 0.072, 16.726]]}, "structure_after_r2SCAN": {"cell_angstrom": [10.5, 10.5, 30.0], "elements": "Si O O Si Si Si Si O O Si Si O Si O O O O O O Si O O Si O O O O Si O Si O Si O O O O O O Si O O O Si O Si O Si Si O Si O Si Si O O Si O O O O O O O Si O Si O O O O O O O O O O Hf O O O O O O Hf Hf O Hf Hf Hf Hf O Hf O O Hf Hf Hf O O O O O O Hf Hf O O O O O O O Hf O O Hf O O O O O Hf O Hf O O O O O O O Hf O Hf O Hf Hf O O O Hf O Hf Hf Mg Mg O O Mg Sc Sc O O O O O Sc O O Sc Sc O O O Mg Mg Sc O O O Mg", "tags": "111001111100101010001101100110101000101010111000011100101001101101110101111211211211111112111211211121221121112122111221211122121221121121112211111111111111111111111111111", "positions_angstrom": [[1.27, 1.029, 16.683], [4.241, 7.394, 10.694], [1.201, 2.949, 11.884], [3.596, 3.694, 6.548], [5.059, 10.08, 8.368], [8.659, 2.906, 14.435], [4.291, 5.865, 14.011], [9.892, 0.172, 12.165], [1.329, 4.242, 14.154], [10.357, 8.558, 14.724], [6.963, 6.134, 8.135], [6.933, 4.547, 8.426], [0.476, 10.046, 11.139], [4.485, 0.013, 5.157], [4.571, 4.756, 10.493], [4.47, 0.942, 7.672], [1.871, 0.425, 11.427], [0.477, 1.61, 7.815], [4.698, 9.013, 7.22], [1.615, 8.083, 7.007], [3.436, 5.783, 12.629], [10.323, 5.923, 9.243], [4.222, 6.594, 6.501], [0.287, 5.096, 11.472], [8.344, 3.589, 10.513], [10.227, 4.294, 7.157], [6.672, 10.283, 8.534], [4.707, 8.856, 11.15], [1.866, 1.382, 15.253], [5.058, 1.201, 6.154], [9.546, 3.003, 13.026], [3.952, 9.093, 5.756], [10.269, 0.139, 9.712], [4.401, 7.62, 5.22], [2.312, 8.982, 5.798], [0.42, 6.954, 6.934], [3.39, 1.834, 12.968], [8.428, 6.353, 7.433], [4.404, 3.38, 9.631], [5.656, 6.439, 7.243], [0.789, 8.488, 11.269], [4.059, 3.789, 8.095], [2.459, 1.958, 11.636], [3.323, 2.403, 10.337], [7.29, 3.298, 9.37], [4.502, 2.638, 5.704], [7.608, 0.792, 7.635], [0.862, 3.185, 7.632], [8.03, 2.126, 8.507], [7.39, 7.516, 10.855], [9.36, 8.229, 13.502], [0.968, 5.049, 9.989], [9.959, 5.845, 7.673], [2.048, 3.235, 6.532], [8.704, 8.434, 10.793], [10.395, 0.1, 8.069], [6.822, 7.033, 9.442], [1.39, 3.783, 9.059], [3.802, 5.15, 5.899], [4.472, 9.8, 9.843], [9.488, 9.393, 15.808], [8.996, 0.065, 7.206], [7.268, 3.773, 14.203], [3.651, 5.96, 11.029], [0.916, 9.347, 7.808], [0.309, 4.149, 12.869], [5.841, 2.662, 9.769], [6.314, 8.623, 11.448], [6.688, 1.162, 6.319], [2.286, 5.907, 10.199], [2.917, 7.122, 7.416], [7.855, 6.371, 11.874], [4.652, 7.372, 21.193], [4.573, 3.742, 17.47], [5.426, 1.116, 18.255], [7.74, 0.015, 24.707], [7.241, 7.114, 16.952], [3.881, 9.643, 15.194], [9.669, 5.792, 23.067], [7.449, 2.25, 20.001], [3.647, 9.783, 18.002], [10.934, 3.751, 22.326], [4.275, 4.422, 14.766], [9.907, 9.715, 17.992], [10.515, 5.243, 15.624], [1.972, 4.67, 16.793], [3.684, 8.133, 19.278], [1.236, 3.776, 18.512], [1.107, 2.102, 21.314], [6.267, 5.592, 23.577], [9.235, 7.813, 17.934], [6.568, 2.162, 21.884], [7.643, 5.926, 18.79], [4.58, 9.183, 23.535], [6.754, 9.798, 19.875], [0.847, 5.71, 21.801], [8.606, 7.37, 22.361], [2.549, 3.227, 19.992], [4.731, 9.989, 20.501], [6.054, 8.254, 18.762], [7.652, 4.593, 24.551], [1.292, 9.24, 14.306], [1.372, 7.293, 22.831], [6.5, 9.634, 23.517], [6.151, 6.485, 20.133], [7.462, 8.182, 20.799], [8.413, 2.458, 22.618], [7.197, 5.838, 21.794], [8.112, 0.065, 18.456], [4.441, 6.286, 18.812], [2.991, 2.255, 22.452], [2.674, 7.339, 17.554], [3.744, 0.327, 22.28], [7.065, 7.662, 23.687], [9.844, 5.442, 13.592], [9.601, 6.249, 19.025], [4.85, 2.066, 20.57], [7.385, 0.047, 21.9], [5.625, 3.879, 22.554], [10.011, 7.145, 20.847], [4.513, 6.323, 24.079], [3.885, 3.836, 21.474], [0.856, 5.303, 19.778], [2.416, 8.487, 15.978], [9.548, 9.049, 22.978], [10.892, 0.583, 22.422], [7.292, 3.117, 17.432], [9.904, 2.179, 24.656], [10.466, 9.76, 19.822], [2.84, 5.418, 22.045], [5.46, 1.069, 23.104], [3.576, 0.946, 19.133], [10.447, 2.57, 19.616], [9.182, 0.708, 23.538], [6.697, 9.969, 13.714], [0.759, 9.074, 21.591], [9.306, 3.834, 23.752], [10.22, 1.268, 17.194], [2.094, 8.045, 20.337], [5.418, 4.52, 20.158], [3.463, 7.451, 22.835], [2.458, 9.382, 22.583], [5.882, 3.044, 18.864], [3.835, 5.638, 17.018], [2.82, 2.988, 14.584], [7.749, 5.781, 13.773], [5.729, 6.584, 13.745], [1.294, 9.9, 17.011], [2.724, 10.491, 13.643], [5.353, 8.603, 14.212], [9.917, 7.124, 11.895], [2.171, 1.817, 17.823], [3.563, 6.88, 15.103], [9.581, 3.474, 15.584], [8.117, 1.413, 14.63], [6.472, 8.815, 16.046], [5.959, 3.574, 15.884], [2.323, 0.542, 20.624], [10.071, 4.824, 17.691], [6.3, 1.412, 13.484], [9.114, 1.906, 11.282], [8.477, 6.258, 15.691], [5.391, 1.722, 15.299], [5.822, 5.844, 16.462], [7.817, 10.124, 15.326], [8.096, 9.79, 12.227], [8.763, 2.122, 18.438], [7.429, 1.208, 11.834], [0.598, 7.294, 15.553], [4.123, 9.343, 12.564], [5.0, 0.101, 16.572]]}, "run_times": ["melt and quench of 2 cells with the learned potential PET-MAD, 64 runs (171 atoms): 2,186 to 6,576 s each on 4 vCPUs (AMD EPYC, Intel Xeon).", "r²SCAN relaxation, 127 runs (171 atoms): 106 to 808 s each on 16 vCPUs (AMD EPYC, Intel Xeon).", "HSE06 single point, 4 runs (171 atoms): 643 to 748 s each on 16 vCPUs (AMD EPYC)."]}